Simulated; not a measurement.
{"formula": "Ca2Nb2O7", "space_group": "Cmc2_1", "property": "electric field gradients and quadrupole couplings", "method": {"name": "r²SCAN", "program": "dft", "known_error": "In our tests on 74 crystals, 83 quadrupole couplings of various elements lay typically 10% from the measured ones, and within 25% four times in five, though small ones can be far off."}, "notes": ["The gradients are for atoms at rest. Vzz is the tensor's principal value of largest size. A coupling is the size of eQVzz/h, for the isotope's tabulated quadrupole moment Q (Stone, IAEA, INDC(NDS)-0833, 2021). A site's number counts its element's sites in the structure's order.", "The remaining notes are on the crystal's structure and ground state.", "In a wide-gap oxide of Ti, V, Nb, Ta, Mo or W, the gap in r²SCAN is typically 0 to 15% below the measured edge of absorption, by our tests."], "caution": "Some of these results are doubtful; see the notes after them.", "values": {"sites": {"Ca1": {"Vzz_1e21_V_per_m2": 4.08, "asymmetry": 0.37, "isotope": "43Ca", "quadrupole_coupling_size_MHz": 4.02, "highest_NQR_line_MHz": 0.85}, "Ca2": {"Vzz_1e21_V_per_m2": 3.97, "asymmetry": 0.44, "isotope": "43Ca", "quadrupole_coupling_size_MHz": 3.91, "highest_NQR_line_MHz": 0.822}, "Nb1": {"Vzz_1e21_V_per_m2": 5.25, "asymmetry": 0.84, "Vzz_axis": "towards a neighbouring O", "isotope": "93Nb", "quadrupole_coupling_size_MHz": 40.6, "highest_NQR_line_MHz": 6.36}, "Nb2": {"Vzz_1e21_V_per_m2": -6.6, "asymmetry": 0.33, "Vzz_axis": "towards a neighbouring O", "isotope": "93Nb", "quadrupole_coupling_size_MHz": 51.1, "highest_NQR_line_MHz": 8.44}, "O1": {"Vzz_1e21_V_per_m2": 2.75, "asymmetry": 0.51, "isotope": "17O", "quadrupole_coupling_size_MHz": 1.7, "highest_NQR_line_MHz": 0.488}, "O2": {"Vzz_1e21_V_per_m2": 2.73, "asymmetry": 0.44, "isotope": "17O", "quadrupole_coupling_size_MHz": 1.69, "highest_NQR_line_MHz": 0.488}, "O3": {"Vzz_1e21_V_per_m2": 1.68, "asymmetry": 0.78, "isotope": "17O", "quadrupole_coupling_size_MHz": 1.04, "highest_NQR_line_MHz": 0.285}, "O4": {"Vzz_1e21_V_per_m2": -1.81, "asymmetry": 0.69, "isotope": "17O", "quadrupole_coupling_size_MHz": 1.12, "highest_NQR_line_MHz": 0.311}, "O5": {"Vzz_1e21_V_per_m2": 1.53, "asymmetry": 0.8, "isotope": "17O", "quadrupole_coupling_size_MHz": 0.948, "highest_NQR_line_MHz": 0.259}, "O6": {"Vzz_1e21_V_per_m2": 2.26, "asymmetry": 0.51, "isotope": "17O", "quadrupole_coupling_size_MHz": 1.4, "highest_NQR_line_MHz": 0.402}, "O7": {"Vzz_1e21_V_per_m2": -1.16, "asymmetry": 0.41, "isotope": "17O", "quadrupole_coupling_size_MHz": 0.721, "highest_NQR_line_MHz": 0.21}}}, "structure": {"cell": {"a": 3.879, "b": 26.363, "c": 5.594}, "sites": [["Ca", "4a", 0, 0.0505, 0], ["Ca", "4a", 0, 0.2127, 0.4448], ["Nb", "4a", 0, 0.3388, 0.4875], ["Nb", "4a", 0, 0.4415, 0.0109], ["O", "4a", 0, 0.0452, 0.5534], ["O", "4a", 0, 0.1485, 0.0271], ["O", "4a", 0, 0.2829, 0.6988], ["O", "4a", 0, 0.3007, 0.2139], ["O", "4a", 0, 0.3839, 0.8358], ["O", "4a", 0, 0.4111, 0.339], ["O", "4a", 0, 0.4858, 0.735]], "relaxed_in": "r²SCAN", "starting_structure": "a guess, made by putting other elements into another crystal's structure, and relaxing or resizing it with learned potentials"}, "ground_state": {"method": "r²SCAN", "program": "dft", "energy_above_hull_meV_per_atom": 22, "magnetic_order": "none"}, "notes_on_the_results": {"notes": ["By Löwdin's projections, Nb1's d orbitals hold 3.07 electrons, and dxy + dx²−y² − (dxz + dyz)/2 − dz² is −0.06, with z along the axis of Vzz; Nb2's d orbitals hold 3.10 electrons, and dxy + dx²−y² − (dxz + dyz)/2 − dz² is 0.00, with z along the axis of Vzz. These counts move charge from anions to cations, so they compare only between sites with like neighbours, and to about 0.03 electron. A positive imbalance makes Vzz more positive, but uneven p orbitals, which aren't counted, often outweigh it.", "Where the asymmetry is near 1, Vzz's sign and axis say little.", "The remaining notes are on the crystal's structure and ground state.", "The crystal lies 22 meV per atom above another structure of this formula, in space group Pna2_1."]}, "run_times": {"this_property": ["r²SCAN single point with electric field gradients (22 atoms, 160 k-points): 13 s on 16 vCPUs (AMD EPYC).", "r²SCAN single point (22 atoms, 160 k-points): 18 s on 16 vCPUs (AMD EPYC).", "Together these used 8.3 vCPU-minutes."]}}